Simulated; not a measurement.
{"material": "amorphous SiO₂/largely crystalline HfO₂ with an oxide layer of 50% Ag and 50% Dy", "family": "dipole layers between amorphous silica and largely crystalline hafnia", "design": {"dopant": "Ag", "codopant": "Dy", "share": 50}, "added_cations_1e14_per_cm2": {"Ag": 3.63, "Dy": 3.63}, "method": "Learned potentials made this structure. NEP89 quenched the two films, and PET-MAD relaxed them, and then, with every mass set to 25 u, melted the middle of the stack at 5000 K, held it at 3200 K for 4.5 ps, cooled it to 1400 K in 9 ps and then to 100 K, and relaxed it. r²SCAN in our DFT code at 500 eV (PAW, Γ point, dipole correction) then relaxed it for up to 12 steps, towards 0.12 eV/Å. Atoms tagged 0 stayed where the potentials put them, and those tagged 2 moved as one body. The undoped stacks' and crystalline oxides' values were calculated beforehand in our DFT code, with the same PAW files. A threshold shift is the vacuum step of a blank, which is the same stack with a layer of HfO₂, less this stack's. The learned potential is poor for open 4f shells, so it melted Y in place of Dy, and only the DFT relaxation tells the two apart. There Dy is trivalent, with its 4f electrons held in the core, so their levels are left out of the gap.", "check_against_measurements": "This method missed its check: for six elements, differences between mean shifts were 0.32 V off, where 0.25 was allowed and predicting no change gives 0.44. That supports a large change's direction, and not its size. The other quantities are unchecked. No measured shift was compared for Ag. Measured with Dy alone, in other stacks: about −0.25 V from a 1 nm cap, of which an unknown share reached the interface (Van Elshocht et al., Journal of Vacuum Science and Technology B 27, 209, 2009).", "limits": "There is no silicon channel, gate metal or fixed charge, and the layer was put at the interface by hand. The potentials have no explicit long-range electrostatics. PET-MAD's energies favour large dipoles more than r²SCAN's do, so it probably exaggerates differences between layers. The slab's free faces can set its gap. The melt's height is fixed by an assumed volume for each oxide, which the added thickness mostly repeats.", "note": "This is one small glass. Its step scatters from glass to glass by 0.6 to 1.2 V, depending on the layer, so only the mean of many is a prediction. A state's shares are as our DFT code divides it among the atoms, and another division would give other shares.", "caution": "Some of these results are doubtful; see the notes after them.", "zero_of_the_shifts": "The blank only adds HfO₂ to HfO₂, which should shift nothing, yet its vacuum step lies 0.26 ± 0.05 V from that of the stack with no layer, for an unknown cause. So the zero of these shifts is unsure by about that much, and those from the blank were mostly more negative than the measured ones.", "threshold_shift_of_all_cells_V": {"mean": -0.834, "standard_error": 0.084, "cells": 120, "mean_from_the_stack_with_no_layer": -0.566}, "r2SCAN": {"vacuum_step_hafnia_less_silica_eV": 0.141, "slab_gap_eV": 2.852, "highest_filled_state_shares": {"O": 0.42, "Si": 0.02, "Hf": 0.01, "Dy": 0.01, "Ag": 0.54}, "lowest_empty_state_shares": {"O": 0.49, "Si": 0.07, "Hf": 0.04, "Dy": 0.08, "Ag": 0.32}, "threshold_shift_V": -1.996, "largest_force_left_eV_per_angstrom": 0.102, "dopants": {"Ag": {"effective_coordination_number": 3.84, "oxygen_bond_angstrom": 2.345, "share_of_its_oxygens_on_Si": 0.62, "share_of_its_oxygens_on_Hf": 0.62}, "Dy": {"effective_coordination_number": 5.09, "oxygen_bond_angstrom": 2.271, "share_of_its_oxygens_on_Si": 0.38, "share_of_its_oxygens_on_Hf": 0.71}}, "Si_O_Si_bridges": 41, "oxygens_on_one_Si": 13, "O_O_bonds": 0}, "structure_from_the_learned_potentials": {"cell_angstrom": [10.5, 10.5, 29.0], "elements": "O O O O O O O O O O Si O O Si O Si O Si Si Si O O Si O Si Si O O O O O O O O O Si Si Si Si O O O O Si Si Si Si O O O O O O Si O Si Si Si O Si Si O O O Si O O O O O O O Hf O O Hf O O O Hf Hf O Hf O Hf Hf Hf Hf O Hf O O Hf O O O Hf Hf Hf O O O O O O O O O O O O Hf Hf O Hf Hf O O O Hf O O Hf O O O O O Hf O O O O O O Hf O O Hf O O O O Hf O O Dy Ag Dy Ag O O O Dy O Dy O O Ag Ag", "tags": "0000001010011001100101110011100000010111111100110101001010111010101111111112112222111122112121221122222111122212112212111111212121221221221122221111111111111111", "positions_angstrom": [[5.554, 1.892, 6.308], [6.562, 4.452, 5.799], [10.26, 9.547, 7.745], [0.335, 1.472, 8.864], [4.855, 10.169, 7.672], [3.696, 0.195, 5.331], [8.564, 2.052, 11.598], [0.95, 10.071, 5.418], [0.832, 8.195, 12.268], [6.982, 8.707, 7.773], [5.445, 3.518, 6.602], [8.474, 5.507, 15.155], [5.49, 8.412, 12.358], [2.313, 3.588, 6.235], [0.058, 5.784, 8.01], [3.659, 6.924, 9.639], [3.628, 7.048, 11.174], [0.138, 5.9, 6.396], [1.889, 1.726, 8.467], [5.163, 4.651, 11.223], [4.656, 7.613, 8.577], [3.905, 4.184, 10.33], [9.347, 4.924, 13.888], [8.01, 3.959, 9.914], [2.177, 0.62, 5.791], [10.296, 10.442, 9.074], [8.382, 4.431, 12.615], [2.054, 0.013, 12.221], [6.159, 3.335, 11.616], [8.821, 9.131, 5.714], [3.919, 3.954, 6.144], [5.776, 3.847, 8.192], [0.394, 7.495, 6.046], [2.238, 0.575, 7.4], [6.264, 9.827, 5.532], [5.759, 9.78, 11.638], [7.304, 8.705, 6.16], [3.31, 10.375, 13.23], [0.988, 5.574, 9.353], [10.304, 6.067, 13.194], [8.843, 0.088, 9.798], [6.03, 5.554, 10.15], [2.632, 2.96, 12.264], [2.577, 3.275, 10.709], [7.601, 5.665, 6.242], [6.919, 4.729, 8.996], [8.608, 0.452, 11.37], [7.21, 10.412, 11.928], [7.612, 5.646, 7.864], [2.426, 6.277, 8.878], [9.173, 5.46, 5.795], [9.914, 10.475, 12.205], [2.057, 3.175, 7.783], [10.387, 9.056, 6.202], [0.794, 9.673, 10.098], [5.102, 0.3, 6.188], [3.032, 6.899, 16.456], [5.566, 8.991, 8.538], [1.326, 4.146, 10.072], [0.768, 9.716, 11.72], [7.831, 3.448, 11.464], [7.103, 7.134, 5.705], [4.734, 5.096, 12.697], [1.957, 2.213, 5.369], [10.201, 7.052, 11.861], [1.336, 4.87, 5.885], [5.647, 9.582, 10.026], [8.8, 7.694, 11.601], [3.248, 1.045, 14.357], [0.283, 6.39, 10.515], [2.72, 1.874, 9.841], [4.643, 0.352, 12.299], [3.134, 1.188, 19.388], [6.005, 2.003, 14.783], [8.227, 7.312, 20.063], [1.371, 7.306, 22.136], [7.902, 4.592, 19.32], [0.567, 0.354, 17.552], [8.37, 5.941, 23.612], [10.121, 4.641, 23.241], [4.873, 2.057, 22.139], [4.873, 5.938, 23.608], [8.126, 8.884, 18.738], [10.054, 9.324, 19.44], [6.692, 0.897, 16.207], [4.27, 7.107, 13.396], [6.619, 9.89, 23.238], [6.623, 4.645, 23.239], [9.384, 8.348, 17.046], [6.618, 2.934, 19.373], [6.619, 8.417, 21.846], [8.351, 2.009, 20.043], [1.37, 2.055, 22.14], [0.735, 10.242, 14.993], [1.369, 8.746, 23.661], [8.368, 0.688, 23.616], [4.899, 8.9, 18.32], [10.021, 0.934, 19.268], [10.118, 9.892, 23.239], [3.122, 3.167, 21.855], [10.121, 3.167, 21.853], [8.368, 8.747, 23.658], [4.874, 3.498, 23.666], [3.167, 9.818, 18.747], [2.774, 5.709, 17.543], [1.754, 7.194, 19.876], [1.623, 4.44, 19.819], [4.867, 0.688, 23.611], [10.121, 8.417, 21.849], [3.12, 8.418, 21.849], [4.399, 7.628, 16.843], [8.37, 7.305, 22.134], [3.186, 5.632, 19.559], [5.092, 10.331, 16.859], [4.87, 7.306, 22.134], [3.122, 4.641, 23.241], [1.302, 1.687, 20.018], [1.371, 5.937, 23.609], [6.878, 2.6, 17.467], [6.595, 6.149, 19.514], [10.072, 3.096, 18.281], [2.996, 1.808, 17.541], [0.571, 7.861, 18.408], [10.237, 6.054, 18.341], [8.371, 3.498, 23.666], [6.412, 9.643, 19.276], [10.118, 5.889, 21.654], [8.722, 1.565, 15.691], [8.371, 2.055, 22.141], [7.649, 9.662, 15.543], [1.37, 3.495, 23.669], [3.113, 0.64, 21.655], [5.173, 4.637, 19.368], [3.121, 5.89, 21.655], [10.116, 0.639, 21.656], [9.625, 10.327, 16.154], [4.87, 8.746, 23.662], [6.618, 0.64, 21.655], [10.158, 4.623, 19.635], [4.896, 1.979, 19.978], [1.368, 0.687, 23.613], [6.622, 5.89, 21.651], [6.623, 3.168, 21.852], [3.119, 9.893, 23.239], [6.831, 7.388, 17.873], [5.85, 6.881, 14.489], [2.548, 0.022, 16.373], [1.759, 3.597, 17.318], [7.452, 7.477, 15.764], [0.793, 7.934, 14.641], [1.842, 8.045, 16.807], [4.772, 7.205, 19.862], [2.984, 6.457, 14.904], [8.844, 3.505, 16.502], [8.475, 0.281, 17.966], [4.591, 2.595, 13.401], [10.144, 3.732, 14.607], [3.388, 8.937, 13.914], [0.872, 2.002, 13.919], [7.299, 7.026, 12.849]]}, "structure_after_r2SCAN": {"cell_angstrom": [10.5, 10.5, 29.0], "elements": "O O O O O O O O O O Si O O Si O Si O Si Si Si O O Si O Si Si O O O O O O O O O Si Si Si Si O O O O Si Si Si Si O O O O O O Si O Si Si Si O Si Si O O O Si O O O O O O O Hf O O Hf O O O Hf Hf O Hf O Hf Hf Hf Hf O Hf O O Hf O O O Hf Hf Hf O O O O O O O O O O O O Hf Hf O Hf Hf O O O Hf O O Hf O O O O O Hf O O O O O O Hf O O Hf O O O O Hf O O Dy Ag Dy Ag O O O Dy O Dy O O Ag Ag", "tags": "0000001010011001100101110011100000010111111100110101001010111010101111111112112222111122112121221122222111122212112212111111212121221221221122221111111111111111", "positions_angstrom": [[5.554, 1.892, 6.308], [6.562, 4.452, 5.799], [10.26, 9.547, 7.745], [0.335, 1.472, 8.864], [4.855, 10.169, 7.672], [3.696, 0.195, 5.331], [8.542, 2.019, 11.564], [0.95, 10.071, 5.418], [0.856, 8.218, 12.26], [6.982, 8.707, 7.773], [5.445, 3.518, 6.602], [8.546, 5.48, 15.071], [5.449, 8.402, 12.159], [2.313, 3.588, 6.235], [0.058, 5.784, 8.01], [3.658, 6.866, 9.594], [3.573, 6.97, 11.127], [0.138, 5.9, 6.396], [1.889, 1.726, 8.467], [5.168, 4.616, 11.19], [4.656, 7.613, 8.577], [3.922, 4.153, 10.285], [9.395, 4.91, 13.792], [8.017, 3.946, 9.885], [2.177, 0.62, 5.791], [10.296, 10.442, 9.074], [8.392, 4.412, 12.56], [2.162, -0.015, 12.138], [6.164, 3.307, 11.569], [8.821, 9.131, 5.714], [3.919, 3.954, 6.144], [5.776, 3.847, 8.192], [0.394, 7.495, 6.046], [2.238, 0.575, 7.4], [6.264, 9.827, 5.532], [5.8, 9.812, 11.58], [7.304, 8.705, 6.16], [3.397, 10.387, 13.172], [1.037, 5.54, 9.314], [10.318, 6.062, 13.074], [8.846, 0.073, 9.788], [6.032, 5.548, 10.142], [2.669, 2.956, 12.247], [2.595, 3.257, 10.698], [7.601, 5.665, 6.242], [6.919, 4.729, 8.996], [8.642, 0.424, 11.366], [7.281, 10.322, 11.945], [7.612, 5.646, 7.864], [2.484, 6.182, 8.78], [9.173, 5.46, 5.795], [9.98, 10.506, 12.178], [2.057, 3.175, 7.783], [10.387, 9.056, 6.202], [0.822, 9.682, 10.077], [5.102, 0.3, 6.188], [3.225, 6.815, 16.322], [5.566, 8.991, 8.538], [1.332, 4.12, 10.062], [0.83, 9.732, 11.703], [7.831, 3.421, 11.43], [7.103, 7.134, 5.705], [4.75, 5.064, 12.66], [1.957, 2.213, 5.369], [10.269, 7.076, 11.77], [1.336, 4.87, 5.885], [5.712, 9.682, 9.966], [8.885, 7.704, 11.386], [3.331, 1.067, 14.287], [0.454, 6.439, 10.469], [2.732, 1.859, 9.827], [4.724, 0.391, 12.252], [3.391, 1.118, 19.198], [6.168, 1.906, 14.603], [8.48, 7.272, 19.841], [1.636, 7.27, 21.921], [8.132, 4.557, 18.985], [0.804, 0.299, 17.356], [8.636, 5.904, 23.397], [10.386, 4.605, 23.026], [5.138, 2.021, 21.924], [5.138, 5.901, 23.393], [8.349, 8.869, 18.544], [10.269, 9.305, 19.26], [6.888, 0.823, 16.023], [4.331, 7.101, 13.284], [6.884, 9.854, 23.023], [6.889, 4.608, 23.024], [9.589, 8.308, 16.871], [6.846, 2.896, 19.183], [6.885, 8.381, 21.631], [8.615, 2.018, 19.833], [1.635, 2.019, 21.925], [0.931, 10.145, 14.813], [1.635, 8.71, 23.446], [8.634, 0.652, 23.4], [5.129, 8.819, 18.122], [10.273, 0.908, 19.07], [10.384, 9.855, 23.024], [3.387, 3.131, 21.64], [10.386, 3.131, 21.638], [8.633, 8.711, 23.443], [5.14, 3.461, 23.45], [3.409, 9.75, 18.556], [2.98, 5.593, 17.365], [1.995, 7.15, 19.68], [1.872, 4.377, 19.633], [5.133, 0.652, 23.396], [10.386, 8.381, 21.634], [3.386, 8.382, 21.634], [4.623, 7.501, 16.67], [8.636, 7.269, 21.919], [3.433, 5.559, 19.369], [5.301, 10.212, 16.617], [5.135, 7.27, 21.919], [3.387, 4.605, 23.026], [1.562, 1.638, 19.8], [1.637, 5.9, 23.394], [7.053, 2.514, 17.284], [6.849, 6.105, 19.314], [10.33, 3.042, 18.078], [3.27, 1.733, 17.356], [0.773, 7.816, 18.255], [10.485, 5.997, 18.169], [8.637, 3.462, 23.45], [6.62, 9.628, 19.049], [10.383, 5.852, 21.438], [8.923, 1.541, 15.53], [8.636, 2.018, 21.926], [7.874, 9.617, 15.346], [1.636, 3.459, 23.453], [3.379, 0.603, 21.439], [5.419, 4.595, 19.183], [3.386, 5.854, 21.44], [10.382, 0.603, 21.44], [9.834, 10.299, 15.969], [5.136, 8.709, 23.447], [6.883, 0.603, 21.44], [10.418, 4.56, 19.449], [5.144, 1.936, 19.771], [1.633, 0.651, 23.398], [6.888, 5.853, 21.436], [6.889, 3.132, 21.636], [3.385, 9.856, 23.024], [7.026, 7.387, 17.697], [5.985, 6.916, 14.263], [2.757, -0.087, 16.229], [1.946, 3.448, 17.03], [7.571, 7.461, 15.592], [0.863, 7.776, 14.613], [2.073, 7.984, 16.688], [5.021, 7.161, 19.66], [3.088, 6.404, 14.767], [8.981, 3.477, 16.404], [8.7, 0.258, 17.778], [4.647, 2.634, 13.414], [10.239, 3.744, 14.484], [3.519, 8.964, 13.888], [0.964, 1.967, 13.977], [7.379, 7.132, 12.634]]}, "notes_on_the_results": {"known_limit": "Where our DFT code holds a lanthanide's 4f shell in the core, it uses pslibrary's PAW files with an added f projector. That projector was set by agreement with VASP, so a repeat in VASP isn't wholly independent. "}, "run_times": ["melt and quench of 2 cells with the learned potential PET-MAD, 64 runs (160 atoms): 2,062 to 4,887 s each on 4 vCPUs (AMD EPYC, Intel Xeon).", "r²SCAN relaxation in our DFT code, 120 runs (160 atoms): 135 to 909 s each on 16 vCPUs (AMD EPYC, Intel Xeon).", "HSE06 single point in our DFT code, 3 runs (160 atoms): 547 to 818 s each on 16 vCPUs (AMD EPYC)."]}